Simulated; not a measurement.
{"formula": "CsKCrO4", "space_group": "P2_1/m", "property": "refractive index and optical absorption", "method": {"name": "r²SCAN by independent particles, moved to HSE06's gap, without excitons, local fields, phonons or spin–orbit coupling", "program": "dft", "known_error": "In our tests on 54 crystals with direct gaps over 1.2 eV, it missed the refractive index measured below the gap by 3% on average, while Abbe numbers were about a quarter too high, and absorption near the edge was often only half the measured."}, "notes": ["The chromate ion also absorbs light below this gap, by an excitation within the ion, so the gap is no edge of absorption. The onsets and the Abbe number are then too high, and the index too low.", "The onsets share the error of HSE06's gap. We have no test on chromates, and in our tests on 35 oxides of other early transition metals with wide gaps, HSE06 lay 1.0 eV above the measured edge of absorption on average.", "Coordinates of k are in the reciprocal axes of the conventional cell.", "The remaining notes are on the crystal's structure and ground state.", "In a chromate or an alkali metal's vanadate, the gap in r²SCAN can be too wide, as four were by 15 to 23% in our tests."], "values": {"refractive_index_at_long_wavelengths": 1.82, "electronic_permittivity": 3.3, "refractive_index_at_589_nm": 1.86, "refractive_index_at_589_nm_by_polarisation": {"nearly perpendicular to the ab plane": 1.85, "at 3° from a": 1.87, "along b": 1.87}, "birefringence_at_long_wavelengths": 0.022, "birefringence_at_589_nm": 0.024, "abbe_number": 23, "onset_of_direct_absorption_at_1_per_μm_eV": 4.68, "onset_above_band_gap_eV": 0.02, "onset_of_direct_absorption_at_10_per_μm_eV": 4.75, "direct_absorption_at_589_nm_per_μm": 0, "efficiency_of_an_ideal_solar_cell_0.5_μm_thick_by_direct_absorption_percent": 0.0}, "structure": {"cell": {"a": 5.504, "b": 6.027, "c": 8.331, "beta": 104.62}, "sites": [["Cs", "2e", 0.189, 0.25, 0.1153], ["K", "2e", 0.7927, 0.25, 0.4822], ["Cr", "2e", 0.3903, 0.25, 0.72], ["O", "2e", 0.3072, 0.25, 0.5141], ["O", "2e", 0.6975, 0.25, 0.7829], ["O", "4f", 0.2773, 0.0268, 0.7868]], "relaxed_in": "r²SCAN", "starting_structure": "a calculated one from the Alexandria database"}, "ground_state": {"method": "r²SCAN", "program": "dft", "energy_above_hull_meV_per_atom": 15, "magnetic_order": "none"}, "notes_on_the_results": {"notes": ["Every transition is moved up by 1.18 eV, which makes the least direct gap 4.67 eV, as in HSE06. That is also its band gap, to within 0.02 eV.", "The transition across r²SCAN's least direct gap, at the zone-boundary point k = (0.5, 0, 0), is weak: its Kane energy 2|p|²/m is 0.17 eV, as a mean over polarisations. That is summed over the 2 transitions within about 0.03 eV of the lowest. The first transition at that point whose mean Kane energy is 1 eV or more lies 2.96 eV higher. But absorption is strong just above that gap, so the transition across the least direct gap doesn't describe the edge.", "Some polarisation reaches 1 per μm at 4.67 eV, and at 4.77 eV all of them do, a spread of 0.10 eV. The first polarisation lies along b and the last at 28° from c, 90° apart.", "Up to 12 eV, the mean ε₂, smoothed by 0.1 eV, has 7 peaks, of which the lowest in energy and the most prominent are 7.8 at 5.0 eV, 4.0 at 6.7 eV, 6.2 at 7.9 eV and 4.1 at 9.7 eV."]}, "run_times": {"this_property": ["HSE06 single point with band energies (14 atoms, 24 k-points, bands at 6 k-points): 7 s on 16 vCPUs (AMD EPYC).", "r²SCAN single point with independent-particle optics (14 atoms, 60 k-points, 119 bands, k·p interpolation between the k-points): 47 s on 4 vCPUs (Intel Xeon).", "r²SCAN single point with independent-particle optics (14 atoms, 60 k-points, 1 k-point for the optics, 36 empty bands): 30 s on 4 vCPUs (Intel Xeon).", "Together these used 7.0 vCPU-minutes."]}}